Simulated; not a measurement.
{"formula": "Cu2CdSiSe4", "space_group": "Pmn2_1", "property": "point defect", "of": {"defect": "In on Cd's site"}, "method": {"name": "r²SCAN supercell at one k-point, searched from several starting structures in PBEsol, corrected for its size, and set against HSE06's band edges", "program": "VASP 6.6.1, with our DFT code for the band edges and the permittivity, and pydefect 0.10.1 for the correction", "known_error": "Twenty donors' levels were 0.15 eV from measured ones on average, but the seven deeper than 0.1 eV were 0.4 off and the worst 1.4; formation energies were 0.5 eV off for Schottky and Frenkel pairs, nearly all in halides, and a like calculation of neutral oxygen vacancies was 0.8 eV off."}, "notes": ["Charges from +1 to −1 were calculated, in a supercell of 48 atoms whose images lie 9.5 Å apart. There, at one mean-value k-point, away from Γ, VASP relaxed nine defect structures with PBEsol, and then, with r²SCAN, the best at each charge that the defect held. A relaxation stops, often at its first step in the second functional, once it is predicted to gain under 4 meV more in the first or 8 meV in the second, and that gain is counted. One that runs out of steps may have up to 50 meV left. The size correction (after Kumagai and Oba) uses a static permittivity of 10.0 to 11.0 by axis.", "The remaining notes are on the crystal's structure and ground state.", "r²SCAN puts Cu's and Ag's filled d levels too high, so such a compound's gap is typically 0.6 to 1.1 eV too narrow, and can close."], "caution": "Some of these results are doubtful; see the notes after them.", "structure": {"cell": {"a": 8.016, "b": 6.809, "c": 6.569}, "sites": [["Cu", "4b", 0.2521, 0.1755, 0], ["Cd", "2a", 0, 0.6514, 0.0052], ["Si", "2a", 0, 0.3218, 0.5073], ["Se", "2a", 0, 0.2924, 0.1576], ["Se", "2a", 0, 0.6474, 0.6003], ["Se", "4b", 0.2277, 0.1572, 0.635]], "relaxed_in": "r²SCAN", "starting_structure": "a calculated one from the Materials Project"}, "values": {"host_band_gap_eV": 1.57, "stable_charges": [1, 0, -1], "transition_levels": [{"charges": "+1/0", "above_valence_band_eV": 1.33, "below_conduction_band_eV": 0.23}, {"charges": "0/-1", "above_valence_band_eV": 1.46, "below_conduction_band_eV": 0.11}], "formation_energy_with_fermi_level_at_valence_band_top_eV": {"+1": -0.26, "0": 1.07, "-1": 2.53}, "formation_energy_with_fermi_level_in_mid_gap_eV": 0.52, "growth_for_these_energies": {"favours_the_defect": "most", "chemical_potentials_from_elements_at_0_K_eV": {"In": -0.96, "Cd": -0.94}, "in_equilibrium_with": ["solid Cu₄Si from our own calculations", "solid Cu₃SiSe₄ from OQMD", "solid CuInSe₂ from the Materials Project", "solid CuInSiSe₄ (structure by analogy)"]}, "unpaired_electrons": {"+1": 0, "0": 1, "-1": 0}, "capture_of_a_carrier": {"charge_before": 0, "captures": "hole", "zero_phonon_line_eV": 1.34, "relaxation_energy_eV": 0.35, "mean_phonon_energy_meV": 22, "huang_rhys_factor": 15.8, "classical_barrier_to_nonradiative_capture_eV": 0.68, "emission_peak_if_radiative_eV": 0.98, "emission_width_at_300_K_eV": 0.33}}, "ground_state": {"method": "r²SCAN", "program": "our DFT code", "energy_above_hull_meV_per_atom": 0, "magnetic_order": "none"}, "notes_on_the_results": {"notes": ["Aligned by the mean electrostatic potential, HSE06's valence-band top lies 0.62 eV below r²SCAN's, and its conduction-band bottom 0.15 eV above r²SCAN's, whose gap is 0.80 eV with the supercell's settings. Unless it is said below, a deep level stays put while those edges move, so its depth changes by that edge's shift.", "At a charge of +1, it has 4 Se at 2.61 to 2.65 Å, where Cd had 4 Se at 2.64 to 2.68 Å. At a charge of 0, with one unpaired electron and 34% of the atoms' spin on one In, it has 4 Se at 2.76 to 2.79 Å, where Cd had 4 Se at 2.64 to 2.68 Å. At a charge of −1, it has 5 Se at 2.94 to 3.57 Å, where Cd had 4 Se at 2.64 to 2.68 Å, and lies 0.5 Å off the site, and one Se atom has moved 0.8 Å away from the defect's site.", "At a charge of 0 the defect can capture a hole from the valence-band top, which frees 1.34 eV. The atoms then move, by 3.9 amu^½ Å in mass-weighted distance, and give 0.35 eV to phonons, so the emission peaks at 0.98 eV. Of that relaxation, 0.04 eV is the correction for the cell's size, mostly for the ions' polarisation beyond it. The motion and its forces are only those within the cell. By the forces that set off that motion, the phonons' mean energy is 22 meV, and so the Huang–Rhys factor is 16. That makes the band 0.21 eV wide at half its height in the cold, and 0.33 eV at 300 K. The two states' parabolas cross 0.68 eV up, which is the classical barrier to capture without light. Any error in HSE06's gap passes into these energies. Stiff modes rule the phonons' mean energy, so the Huang–Rhys factor is a lower bound. In our tests in GaN, this method's emission peaks were 0.15 to 0.9 eV too low.", "With the Fermi level less than 0.26 eV above the valence-band top its energy is below zero, so it would form until it had pushed the Fermi level back.", "The level (0/−1) lies inside r²SCAN's own conduction band, and would leave the gap if it moved with that edge to HSE06's. The level (0/−1) lies so near the conduction-band bottom that the charge −1 may not be stable. The charge 0 is stable by only 0.06 eV, which is within this method's error, so it may not be stable at all. Only the nearest neighbours are listed, so longer bonds may be left out."]}, "run_times": {"this_property": ["Our DFT code, r²SCAN single point (16 atoms, 36 k-points): 22 s on 4 vCPUs (AMD EPYC).", "Our DFT code, HSE06 single point with band energies (16 atoms, 54 k-points, bands at 1 k-point): 3.5 min on 16 vCPUs (AMD EPYC).", "Our DFT code, r²SCAN single point with band energies (16 atoms, 54 k-points, bands at 4 k-points): 33 s on 4 vCPUs (AMD EPYC).", "Our DFT code, r²SCAN DFPT Γ-point phonons, permittivity and Born charges with their ground state (16 atoms, 120 k-points, further k-points of its own for the field's response): 5.0 min on 16 vCPUs (AMD EPYC).", "pydefect, finite-size charge corrections, 10 runs: 2 to 3 s each on 4 vCPUs, summing to 22 s.", "Its runs, timed or not, include those on the perfect crystal, and any on an element, but not those behind its hull of competing phases."]}}